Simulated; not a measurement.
{"formula": "Y4ScRh5", "space_group": "P4/mmm", "property": "Bader charges", "method": {"name": "r²SCAN, with Bader's analysis of the density", "program": "our DFT code", "known_error": "In our tests on over 100 crystals, our DFT code's and VASP's mean charges of an element differed by 0.01 e in the median, and by about 0.3 e at most, in perchlorates, where our DFT code's match a calculation with all the electrons."}, "notes": ["A Bader charge is not an oxidation state: in a salt it's usually smaller, and in an alloy it also counts how the atoms share the space.", "Our own script averages the atoms' charges, and gives any maximum of the density on a bond between two like atoms of a non-metal or metalloid to those atoms.", "Electrons between the atoms, as in an electride, count as an atom's unless the density has a maximum there."], "values": {"mean_charges_e": {"Y": 1.6, "Sc": 1.59, "Rh": -1.6}, "mean_basin_volumes_Å3": {"Y": 14.4, "Sc": 10.6, "Rh": 24.9}}, "structure": {"cell": {"a": 3.359, "c": 17.05}, "sites": [["Y", "2g", 0, 0, 0.194], ["Y", "2g", 0, 0, 0.3979], ["Sc", "1a", 0, 0, 0], ["Rh", "1d", 0.5, 0.5, 0.5], ["Rh", "2h", 0.5, 0.5, 0.0897], ["Rh", "2h", 0.5, 0.5, 0.2955]], "relaxed_in": "r²SCAN", "starting_structure": "a calculated one from the Alexandria database"}, "ground_state": {"method": "r²SCAN", "program": "our DFT code", "energy_above_hull_meV_per_atom": 18, "magnetic_order": "none"}, "run_times": {"this_property": ["Our DFT code, r²SCAN single point with Bader charges (10 atoms, 484 k-points): 24 s on 4 vCPUs (AMD EPYC)."]}}